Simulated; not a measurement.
{"formula": "Nb6CoRu", "space_group": "Pm-3", "property": "magnetic ordering temperature, exchange couplings and magnons", "method": {"name": "r²SCAN linear response, with a classical Monte Carlo", "program": "The DFT code and UppASD 6.0.2"}, "notes": ["The spins are turned slightly, with all the electrons free to relax, and the energy is mapped on E = −Σ J e·e over pairs of unit vectors, so a positive J favours parallel spins.", "The model leaves out anisotropy, which can hold a collinear order against a small gain.", "The Curie–Weiss temperature is much rougher than an ordering temperature, and can have the wrong sign where couplings compete.", "A coupling's neighbours are the number of such pairs that an atom of its first site has, on average.", "The remaining notes are on the crystal's structure and ground state.", "r²SCAN puts the magnetic metals Cr, Fe and Co too low in energy beside many of their compounds, so one that has been made can seem unstable, most of all where that element is among its competing phases.", "r²SCAN can give a metal moments that are too large, or that the real one lacks, and can choose the wrong order."], "caution": "Some of these results are doubtful; see the notes after them.", "structure": {"cell": {"a": 5.11}, "sites": [["Nb", "6f", 0.25, 0, 0.5], ["Co", "1a", 0, 0, 0], ["Ru", "1b", 0.5, 0.5, 0.5]], "relaxed_in": "r²SCAN", "starting_structure": "a guess, made by putting other elements into a structure that a learned potential had relaxed, and scaling its cell"}, "values": {"neel_temperature_K": null, "mean_field_temperature_K": null, "curie_weiss_temperature_K": -226, "model_keeps_the_order": false, "magnon_bandwidth_meV": null, "mean_spins_with_what_they_induce_μB": {"Co": 1.11}, "chief_couplings": [{"pair": "Co–Co", "distance_Å": 5.11, "neighbours": 4, "spins": "opposed", "J_meV": -11.3}, {"pair": "Co–Co", "distance_Å": 5.11, "neighbours": 2, "spins": "parallel", "J_meV": -3.1}, {"pair": "Co–Co", "distance_Å": 7.23, "neighbours": 4, "spins": "opposed", "J_meV": -0.7}, {"pair": "Co–Co", "distance_Å": 7.23, "neighbours": 8, "spins": "half opposed", "J_meV": 0.1}, {"pair": "Co–Co", "distance_Å": 8.85, "neighbours": 8, "spins": "parallel", "J_meV": 2.0}, {"pair": "Co–Co", "distance_Å": 10.22, "neighbours": 2, "spins": "parallel", "J_meV": -4.3}, {"pair": "Co–Co", "distance_Å": 10.22, "neighbours": 4, "spins": "parallel", "J_meV": -2.3}, {"pair": "Co–Co", "distance_Å": 11.43, "neighbours": 4, "spins": "parallel", "J_meV": 0.38}, {"pair": "Co–Co", "distance_Å": 11.43, "neighbours": 8, "spins": "opposed", "J_meV": -0.32}, {"pair": "Co–Co", "distance_Å": 11.43, "neighbours": 12, "spins": "67% opposed", "J_meV": -0.01}]}, "ground_state": {"method": "r²SCAN", "program": "dft", "energy_above_hull_meV_per_atom": 41, "magnetic_order": "antiferromagnetic"}, "notes_on_the_results": {"notes": ["In this calculation it is a metal.", "All of one atom's couplings add up to: Co +43.1 meV. In such a sum each counts as positive where it favours this order. The model fades them out between 12 and 24 Å, and each sum is of the faded ones, though the chief couplings are given whole. Pairs that the crystal's symmetry relates have different couplings in this order, which no Heisenberg model on a rigid lattice would give. One cause may be that the order strains the cell, so that the pairs' lengths differ from those listed by up to 0.02 Å. The couplings are therefore averaged, and then add up to: Co +17.0 meV. In the model, parallel spins lie 38 meV per spin above this order, with the structure held.", "Cooled in UppASD, the model ends in a spiral or canted state, 7.0 meV per spin below this order. That gain is 45.3% of the cooled state's energy. In that state the Co–Co pairs at 5.11 Å that are parallel in this order have a mean cosine of −0.50, and the Co–Co pairs at 10.22 Å that are parallel in this order have a mean cosine of −0.50. That is for the averaged couplings. With those that were calculated, a small turn lowers this order's energy.", "In a classical Monte Carlo (UppASD) the cooled state orders at 40 K, against 120 K in mean field. Since that state isn't the collinear order that was calculated, neither of its temperatures is given as a value. Couplings from small turns may not hold so far from the calculated order, so they suggest only that turning some spins would lower it. Moments this small change their size as they turn, which the model leaves out, so the temperatures may be wrong by a factor of two or more.", "The response is on a k-mesh of 432 points, with a smearing of 0.1 eV.", "A metal's distant couplings converge slowly. In our test on 142 metals of up to 16 atoms, by the force theorem, a k-mesh 1.5 times as fine, with the couplings faded out by 36 Å, changed the mean-field temperature by a median 1%. It changed those stiffnesses and magnon speeds that we would give as values by a median 3%, and one in ten by over 14%, and it reversed the order's stability against small turns in 9 of the metals."]}, "run_times": {"this_property": ["r²SCAN single point (16 atoms, 54 k-points, spin-polarised, light settings): 19 s on 4 vCPUs (AMD EPYC).", "r²SCAN single point with exchange couplings (16 atoms, 432 k-points, spin-polarised): 12 min on 16 vCPUs (Intel Xeon).", "UppASD, classical Heisenberg Monte Carlo temperature scan with the model's ground state (2 spins and 460 couplings per cell, supercells of some thousands of spins): 5.3 min on 2 vCPUs (AMD EPYC).", "Together these used 3.5 vCPU-hours."]}}